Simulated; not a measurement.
{"formula": "Ti5CuSb3", "space_group": "P6_3/mcm", "property": "vacancy", "of": {"defect": "Cu vacancy", "charge": 0}, "method": {"name": "r²SCAN supercell, relaxed in a fixed cell", "program": "dft", "known_error": "In 25 pure metals the vacancy's energy was 0.3 eV from the measured one on average and up to 1.1 eV off; no alloy or metallic compound was checked, and of magnetic compounds only two oxides, whose O vacancies were 0.3 and 0.9 eV too high."}, "notes": ["It is in a supercell of 54 atoms that repeats every 9.8 Å.", "In the compound the chemical potential of Cu is at most its element's, and wherever it is lower, the vacancy costs less by as much.", "The values leave out spin–orbit coupling."], "caution": "Some of these results are doubtful; see the notes after them.", "values": {"formation_energy_with_its_atom_put_in_its_element_eV": 0.75, "the_same_with_no_atom_moved_eV": 0.86, "element_as": "fcc Cu (space group Fm-3m)", "change_of_net_moment_muB": null}, "structure": {"cell": {"a": 8.145, "c": 5.476}, "sites": [["Ti", "4d", "1/3", "2/3", 0], ["Ti", "6g", 0.2671, 0, 0.25], ["Cu", "2b", 0, 0, 0], ["Sb", "6g", 0.617, 0, 0.25]], "relaxed_in": "r²SCAN", "starting_structure": "a calculated one from the Materials Project"}, "ground_state": {"method": "r²SCAN", "program": "dft", "energy_above_hull_meV_per_atom": 0, "magnetic_order": "none"}, "notes_on_the_results": {"notes": ["Relaxing moves the nearest atoms: 6 Ti by 0.09 Å inwards; 2 Cu by 0.14 Å outwards.", "A learned potential (PET-OMat) gave DFT its first guess, and found no other low minimum by pushing the atoms around this vacancy.", "It came out with a moment of 1.9 μB, which isn't settled, since r²SCAN gives false moments to some non-magnetic metals."]}, "run_times": {"this_property": ["The learned potential PET-OMat, relaxations of a supercell with a vacancy (53 atoms, 1 defect position): 23 s on 16 vCPUs (Intel Xeon).", "r²SCAN relaxation in a fixed cell, 3 runs (3×3×3 k-mesh): from 20 s (54 atoms, 4 steps) to 37 s (53 atoms, spin-polarised, 2 steps) on 16 vCPUs (AMD EPYC), summing to 78 s.", "r²SCAN single point, 7 runs: from 33 s (18 atoms, 480 k-points) to 5.1 min (53 atoms, 3×3×3 k-mesh, spin-polarised) on 16 vCPUs (AMD EPYC), summing to 14 min.", "r²SCAN single point (18 atoms, 81 k-points): 14 s on 4 vCPUs (AMD EPYC).", "Together these used 4.1 vCPU-hours.", "Its runs, timed or not, include those on the perfect crystal, but not any shared ones behind its element's energy."]}}